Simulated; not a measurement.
{"formula": "Cs2MoSe4", "space_group": "Pnma", "property": "refractive index and optical absorption", "method": {"name": "r²SCAN+rVV10 by independent particles, moved to HSE06's gap, without excitons, local fields, phonons or spin–orbit coupling", "program": "dft", "known_error": "In our tests on 54 crystals with direct gaps over 1.2 eV, it missed the refractive index measured below the gap by 3% on average, while Abbe numbers were about a quarter too high, and absorption near the edge was often only half the measured."}, "notes": ["The onsets share the error of HSE06's gap. In our tests on 150 semiconductors to which it gave 1 to 4 eV, HSE06 missed the measured gap by 0.3 eV on average, and was up to about 1 eV too narrow in ionic ones.", "The remaining notes are on the crystal's structure and ground state.", "The gap in r²SCAN+rVV10 is typically 20 to 30% too narrow, by our tests."], "structure": {"cell": {"a": 10.344, "b": 7.436, "c": 13.044}, "sites": [["Cs", "4c", 0.0413, 0.25, 0.1616], ["Cs", "4c", 0.3404, 0.25, 0.8961], ["Mo", "4c", 0.2489, 0.25, 0.5797], ["Se", "4c", 0.2087, 0.25, 0.4054], ["Se", "4c", 0.4698, 0.25, 0.6124], ["Se", "8d", 0.1552, -0.0014, 0.652]], "relaxed_in": "r²SCAN+rVV10", "starting_structure": "a calculated one from the Materials Project"}, "values": {"refractive_index_at_long_wavelengths": 2.45, "electronic_permittivity": 6.01, "refractive_index_at_589_nm": 3.34, "refractive_index_at_589_nm_by_polarisation": {"along a": 3.22, "along b": 3.41, "along c": 3.41}, "birefringence_at_long_wavelengths": 0.044, "birefringence_at_589_nm": 0.184, "abbe_number": null, "onset_of_direct_absorption_at_1_per_μm_eV": 1.99, "onset_above_band_gap_eV": 0.14, "onset_of_direct_absorption_at_10_per_μm_eV": 2.18, "direct_absorption_at_589_nm_per_μm": 5.4, "efficiency_of_an_ideal_solar_cell_0.5_μm_thick_by_direct_absorption_percent": 22.0}, "ground_state": {"method": "r²SCAN+rVV10", "program": "dft", "energy_above_hull_meV_per_atom": 0, "magnetic_order": "none"}, "notes_on_the_results": {"notes": ["Every transition is moved up by 0.46 eV, which makes the least direct gap 1.85 eV, as in HSE06. That is also its band gap.", "The transition across r²SCAN+rVV10's least direct gap, at Γ, is forbidden or nearly so: its Kane energy 2|p|²/m is under 0.01 eV. The first transition at that point whose mean Kane energy is 1 eV or more lies 0.42 eV higher.", "Some polarisation reaches 1 per μm at 1.93 eV, and at 2.14 eV all of them do, a spread of 0.21 eV. By axis, it is first reached at 2.14 eV along a, 1.93 eV along b and 2.00 eV along c.", "Up to 9 eV, the mean ε₂, smoothed by 0.1 eV, has peaks of 7.1 at 2.4 eV, 7.8 at 3.7 eV, 4.3 at 4.8 eV and 5.5 at 6.1 eV.", "Light of 589 nm lies above the direct gap, so the index there is the real part of a complex one, which we haven't tested and which can change fast with the wavelength. The mean index doesn't rise from 656 nm to 486, where it is 2.96 and 2.66, so it has no Abbe number.", "Sunlight (AM1.5G) offers 18.4 mA/cm² above the band gap of 1.85 eV, of which a film 500 nm thick on a mirror, with no reflection at its front, absorbs 15.5. With only the radiative loss of a perfect absorber with that gap, a film's efficiency would be 22.0%."]}, "run_times": {"this_property": ["HSE06 single point with band energies (28 atoms, 4 k-points, bands at 6 k-points): 43 s on 32 vCPUs (AMD EPYC).", "r²SCAN+rVV10 single point with independent-particle optics (28 atoms, 24 k-points, 382 bands, k·p interpolation between the k-points): 43 s on 16 vCPUs (AMD EPYC).", "r²SCAN+rVV10 single point with independent-particle optics (28 atoms, 24 k-points, 1 k-point for the optics, 67 empty bands): 56 s on 16 vCPUs (AMD EPYC).", "Together these used 49 vCPU-minutes."]}}